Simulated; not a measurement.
{"formula": "Li2O", "space_group": "Fm-3m", "property": "the gap in a hybrid that is tuned to an exact condition in this crystal", "method": {"name": "an optimally tuned hybrid, starting from the crystal as relaxed in r²SCAN", "program": "Our DFT code; Quantum ESPRESSO 7.5 and the patched development version 8.0dev_s227 for the tuning; Wannier90 4.0.3", "run_in": "an optimally tuned hybrid", "in_general": "It is a PBE-based variant of Wing et al.'s hybrid (arXiv:2012.03278). Exact exchange has a share 1/ε∞ at long range. At short range it is tuned until removing an electron from a valence Wannier function costs its level's depth. Elements beyond Ni bring spin–orbit coupling. On 16 simple solids' measured cells, ours missed measured gaps by 0.13 eV on average, 0.4 at worst, allowing for omitted zero-point motion. Quantum ESPRESSO gives the energies, Wannier90 the function, pydefect the images' term and our DFT code the bands. Our own scripts find the share and the function's level and spread, and take spin–orbit coupling and off-mesh edges from a simpler hybrid.", "caveats": ["With r²SCAN's permittivity in place of a hybrid's, this version's gaps lay 0.1 eV under the published method's on average in 16 solids, and 0.3 eV under at most."]}, "notes": ["The crystal as relaxed in r²SCAN was calculated, with no atom moved, in a hybrid based on PBE whose share of exact exchange changes smoothly with the distance between electrons, from one value to another, and is half-way at 1.3 Å. That distance, set by a range parameter of 0.2 per bohr, is held fixed. Quantum ESPRESSO and Wannier90 tuned the share, and our DFT code gave the bands.", "The share at short range was tuned on a Wannier function of the topmost isolated valence bands (3 per formula unit), the one whose mean level was highest in a first trial. Its centre is at O, and its spread is 0.92 Å².", "This is the gap of a rigid lattice. Zero-point motion narrows MgO's by 0.5 eV and LiF's by 1.2 (Miglio et al., arXiv:2011.12765; Engel et al., arXiv:2205.04265)."], "structure": {"cell": {"a": 4.573}, "sites": [["Li", "8c", 0.25, 0.25, 0.25], ["O", "4a", 0, 0, 0]], "relaxed_in": "r²SCAN", "starting_structure": "a measured one from the Crystallography Open Database"}, "values": {"band_gap_by_the_optimally_tuned_hybrid_in_eV": 8.4, "excess_of_the_least_direct_gap_over_the_band_gap_by_the_optimally_tuned_hybrid_in_eV": 0.53, "tuned_share_of_exact_exchange_at_short_range_in_%": 34.8, "spread_of_the_Wannier_function_that_it's_tuned_on_in_Å²": 0.92}, "notes_on_the_results": {"notes": ["At long range the share is 36.6%, the inverse of the electronic permittivity, which by perturbation theory in r²SCAN is 2.74.", "In exact theory, taking an electron out of the highest filled level costs just that level's depth. A solid's bands are too spread out to show whether a hybrid obeys this, so it is asked of the function. In a cell of 60 atoms, with 0.97 eV added for the hole's periodic images, taking the electron out cost 0.17 eV more than the depth at a share of 31%, and 0.01 eV less than the depth at a share of 35%. A straight line through those gives the tuned share, 34.8%. An error of a tenth in the images' term would move that by 2.2 points.", "Band gap in the tuned hybrid, without spin–orbit coupling: 8.40 eV, indirect, from Γ to X. The least direct gap is 8.94 eV, at Γ."]}, "run_times": {"this_calculation": ["Our DFT code, r²SCAN DFPT permittivity and Born charges with their ground state (3 atoms, 7×7×7 k-mesh): 1 s on 4 vCPUs (AMD EPYC).", "pydefect, image-charge correction: 2 s on 4 vCPUs (AMD EPYC).", "Our DFT code, PBE-based global hybrid single point with band energies (3 atoms, 6×6×6 k-mesh, bands at 1 k-point): 3 s on 16 vCPUs (Intel Xeon).", "Our DFT code, range-separated hybrid single point (3 atoms, 6×6×6 k-mesh): 7 s on 16 vCPUs (AMD EPYC)."]}}